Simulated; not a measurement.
{"material": "amorphous Sb₁₇Ge₉Se₇₄", "nominal_atomic_percent": {"Ge": 9.0, "Sb": 17.0, "Se": 74.0}, "how_its_cells_were_made": "A learned potential (a NEP) cooled 6 melts of about 100 atoms (starting temperature 1200 K) at 0.7 K/ps, under 0.3 GPa, and another, PET-MAD, annealed them. VASP, in r²SCAN+rVV10 without spin, then relaxed each glass's atoms and volume at 0 K. The melts were cooled under a load, which was chosen to bring six trial glasses near their measured densities. So fast a quench leaves more disorder than a real glass has, and the composition may really crystallise or unmix.", "cells": 6, "density": {"method": "The volume that VASP's r²SCAN+rVV10 gave after the learned potential's quench.", "known_error": "It was about 4% under the measured density in 32 chalcogenide glasses and films.", "g_per_cm3": 4.63}, "thermal_conductivity": {"method": "Calculated by the harmonic theory of Allen and Feldman, in r²SCAN+rVV10 without spin, by our plane-wave PAW DFT code. That relaxed each cell's atoms again at its volume, to 0.003 eV/Å, and found its force constants by perturbation theory, at 300 eV and Γ. They were interpolated to 4×4×4 wavevectors, with the long-ranged forces of the Born charges. Those forces are left out in cells 1, 4, 5 and 6, where the filled and empty levels at that k-point, which may be a defect's, lie within 0.5 eV, and the levels there are smeared by 0.05 eV. A mode's diffusivity sums its couplings to the others by the heat flux, and we gave that sum's delta function a Gaussian's standard deviation of 0.34 to 0.36 meV, which is four spacings of the lower half of the modes. The modes have Bose–Einstein statistics, and the structure is frozen at every temperature. Anharmonicity, the long free paths of sound waves, any electrons' heat and a film's interfaces are left out.", "known_error": "It usually reads low, and it failed its check on changes. For about 35 chalcogenide glasses and films at room temperature, it gave a median of about 0.75 of the measured value, and 0.6 to 1.15 for eight in ten. Most bulk selenides read about 0.7, as did Ge₂Sb₂Te₅, the best-measured film, while one laboratory's films and two Te-rich glasses mostly read high. It followed the changes among bulk Ge–Ga–Se glasses, but among like tellurides it did worse than assuming none. Other temperatures are unchecked, and many such glasses soften or crystallise below 600 K.", "numerical_tests": "In tests on about ten chalcogenide cells, another k-point moved the value at 300 K by up to 4%, and the recommended 500 eV by about 1% at most. Leaving out the Born charges' forces lowered it by 2 to 6%. VASP's force constants, with our own sum, gave 7% more in one cell. Twice the atoms moved GeSe₂'s by −1 ± 3%.", "cautions": ["Some of these results are doubtful; see the notes after them."], "at_300_k_w_per_m_k": 0.138, "its_standard_error_over_the_cells": 0.002, "by_cell_at_300_k_w_per_m_k": {"1": 0.138, "2": 0.145, "3": 0.136, "4": 0.139, "5": 0.13, "6": 0.143}, "thermal_diffusivity_at_300_k_mm2_per_s": 0.107, "by_temperature_w_per_m_k": {"100 K": 0.128, "150 K": 0.134, "200 K": 0.136, "250 K": 0.138, "300 K": 0.138, "400 K": 0.139, "500 K": 0.139, "600 K": 0.14}, "notes_on_the_results": {"cautions": ["In cell 6, some interpolated modes away from Γ are imaginary, and are left out."]}}, "minimum_thermal_conductivity": {"method": "Cahill and Pohl's formula, for comparison, with the speeds of sound from Voigt's averages of VASP's r²SCAN+rVV10 elastic constants. For those a learned potential proposed how the ions follow a strain.", "known_error": "It reads high. For about 35 chalcogenides, the value at 300 K was a median 1.3 times the measured one, and 1.1 to 2.1 for eight in ten. Such cells' Young's moduli average about 14% under the measured ones, so the speeds are probably a little low.", "longitudinal_and_transverse_speeds_km_per_s": [2.1, 1.14], "at_300_k_w_per_m_k": 0.25, "at_high_temperature_w_per_m_k": 0.25}, "thermodynamics": {"method": "Our harmonic sums over the same r²SCAN+rVV10 modes of our DFT code, at constant volume.", "known_error": "They weren't checked against measurements. They leave out anharmonicity, expansion, the glass transition and the configurational entropy.", "heat_capacity_j_per_g_k": {"100 K": 0.212, "150 K": 0.247, "200 K": 0.264, "250 K": 0.273, "300 K": 0.278, "400 K": 0.284, "500 K": 0.286, "600 K": 0.288}, "vibrational_entropy_at_300_k_j_per_k_and_mole_of_atoms": 43.5, "zero_point_energy_mev_per_atom": 24.5}, "vibrations": {"method": "Our sums over the same harmonic r²SCAN+rVV10 modes and Allen–Feldman diffusivities of our DFT code, with the cells pooled. A participation ratio is 1 where all atoms share a mode's energy equally.", "known_error": "They weren't checked against measurements. In four cells of various glasses, VASP's wavenumbers agreed within about 5 cm⁻¹ (root mean square). So small a cell describes the lowest band poorly, and overstates a localised mode's participation ratio.", "columns": ["per cent of the modes", "their mean diffusivity in mm²/s", "per cent of the conductivity at 300 K", "their mean participation ratio at Γ", "per cent of the infrared intensity at Γ, by the Born charges of cells 2 and 3"], "by_wavenumber_per_cm": {"0 to 20": [3.4, 0.416, 13.7, 0.41, 0.2], "20 to 40": [9.8, 0.267, 25.4, 0.48, 1.7], "40 to 60": [11.8, 0.191, 21.9, 0.49, 3.1], "60 to 80": [11.6, 0.136, 15.3, 0.43, 4.4], "80 to 100": [10.6, 0.105, 10.7, 0.41, 5.2], "100 to 120": [8.4, 0.067, 5.3, 0.32, 6.7], "120 to 140": [4.9, 0.03, 1.4, 0.19, 4.5], "140 to 160": [2.1, 0.017, 0.3, 0.07, 8.4], "160 to 180": [3.4, 0.028, 0.9, 0.09, 13.0], "180 to 200": [7.2, 0.03, 2.0, 0.15, 14.0], "200 to 220": [7.0, 0.024, 1.5, 0.15, 9.5], "220 to 240": [4.5, 0.013, 0.5, 0.09, 4.2], "240 to 260": [4.5, 0.009, 0.4, 0.07, 6.6], "260 to 280": [5.7, 0.009, 0.4, 0.07, 8.4], "280 to 300": [4.0, 0.01, 0.3, 0.06, 7.8], "300 to 320": [1.1, 0.004, 0.0, 0.05, 2.3]}}, "run_times": ["r²SCAN+rVV10 relaxation, perturbation theory and Allen–Feldman sums in our DFT code, 4 runs (97 to 103 atoms): 894 to 1,189 s each on 16 vCPUs (AMD EPYC).", "r²SCAN+rVV10 relaxation, perturbation theory with a field and Allen–Feldman sums in our DFT code, 2 runs (97 to 103 atoms): 1,180 to 1,276 s each on 16 vCPUs (AMD EPYC)."]}